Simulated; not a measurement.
{"formula": "BaNi2(PO4)2", "space_group": "R-3", "property": "infrared spectrum", "method": {"name": "PBEsol+U (U = 6.2 eV on Ni), from the harmonic vibrations at Γ and the Born charges", "program": "dft", "known_error": "In our tests of r²SCAN on 200 measured infrared and Raman lines of 41 crystals, half of the frequencies were within 1.6% and nine in ten within 7%, soft ones worst, but no intensity was compared with a measurement; none of those tests was in PBEsol+U."}, "notes": ["By symmetry, the optical modes are 6Ag + 6Eg, seen in Raman spectra alone; and 6Au + 6Eu, seen in infrared spectra alone.", "The lines are at their harmonic, transverse frequencies. Stability away from Γ wasn't calculated. Only some are described one by one, mostly the strongest. Intensities are areas, averaged over directions and for a mole of the formula as it's written. A relative one has the largest as 100, and is null where symmetry forbids the line. Brackets give the direction of the field that is absorbed. Only the main shares of the kinetic energy are given. A line with no motion named may still stretch bonds.", "The remaining notes are on the crystal's structure and ground state.", "In our tests on oxides of divalent Mn or Ni, the gap in r²SCAN with a U was mostly too narrow, by up to 1.8 eV.", "r²SCAN+U can choose the wrong magnetic order, or give one to a crystal that really has none."], "values": {"infrared_active_lines": 12, "strongest_line_cm-1": 921, "its_intensity_km_per_mol": 3947, "total_intensity_km_per_mol": 8350, "highest_polar_longitudinal_frequency_cm-1": 1136, "lines": [{"frequency_cm-1": 83, "symmetry": "Eu (⊥ c)", "relative_intensity": 2, "raman_active": false, "kinetic_energy": "Ba 67%, Ni 17%"}, {"frequency_cm-1": 199, "symmetry": "Eu (⊥ c)", "relative_intensity": 7, "raman_active": false, "kinetic_energy": "O 92%", "motion": "turns PO₄ groups"}, {"frequency_cm-1": 274, "symmetry": "Eu (⊥ c)", "relative_intensity": 19, "raman_active": false, "kinetic_energy": "Ni 48%, O 43%"}, {"frequency_cm-1": 318, "symmetry": "Au (∥ c)", "relative_intensity": 5, "raman_active": false, "kinetic_energy": "Ni 65%, O 21%", "motion": "stretches Ni–O"}, {"frequency_cm-1": 479, "symmetry": "Au (∥ c)", "relative_intensity": 7, "raman_active": false, "kinetic_energy": "O 76%, P 23%", "motion": "bends PO₄ groups"}, {"frequency_cm-1": 567, "symmetry": "Eu (⊥ c)", "relative_intensity": 18, "raman_active": false, "kinetic_energy": "O 73%, P 27%", "motion": "bends PO₄ groups"}, {"frequency_cm-1": 897, "symmetry": "Au (∥ c)", "relative_intensity": 10, "raman_active": false, "kinetic_energy": "O 95%", "motion": "stretches P–O symmetrically"}, {"frequency_cm-1": 921, "symmetry": "Eu (⊥ c)", "relative_intensity": 100, "raman_active": false, "kinetic_energy": "O 59%, P 41%", "motion": "stretches P–O antisymmetrically"}, {"frequency_cm-1": 1057, "symmetry": "Au (∥ c)", "relative_intensity": 38, "raman_active": false, "kinetic_energy": "O 60%, P 40%", "motion": "stretches P–O antisymmetrically"}, {"frequency_cm-1": 1138, "symmetry": "Ag", "relative_intensity": null, "raman_active": true, "kinetic_energy": "O 56%, P 44%", "motion": "stretches P–O antisymmetrically"}], "all_absorbing_lines_cm-1": [83, 92, 199, 274, 318, 426, 448, 479, 567, 897, 921, 1057], "their_relative_intensities": [2, 4, 7, 19, 5, 0, 1, 7, 18, 10, 100, 38]}, "structure": {"cell": {"a": 4.808, "c": 23.379}, "sites": [["Ba", "3a", 0, 0, 0], ["Ni", "6c", 0, 0, 0.1688], ["P", "6c", 0, 0, 0.4268], ["O", "6c", 0, 0, 0.362], ["O", "18f", 0.0088, 0.3111, 0.5517]], "relaxed_in": "r²SCAN+U (U = 2.4 eV on Ni)", "starting_structure": "a measured one from the Crystallography Open Database"}, "ground_state": {"method": "r²SCAN+U", "program": "dft", "energy_above_hull_meV_per_atom": 0, "magnetic_order": "antiferromagnetic"}, "notes_on_the_results": {"notes": ["Perturbation theory here doesn't take r²SCAN+U with spin, so the crystal was relaxed again in PBEsol+U, with a U of 6.2 eV on Ni. These results are for that crystal, and the structure that is given is the one from which it began. The new cell is 1.0% smaller, and its gap on the k-mesh is 4.02 eV.", "The Born charges, as means over directions and each element's atoms, are 2.84 for Ba, 2.13 for Ni, 3.59 for P and −1.79 for O."]}, "run_times": {"this_property": ["PBEsol+U single point, 2 runs (13 atoms, spin-polarised): 13 s (64 k-points) and 45 s (256 k-points) on 4 vCPUs (AMD EPYC).", "PBEsol+U relaxation (13 atoms, 64 k-points, spin-polarised, 8 steps): 41 s on 4 vCPUs (AMD EPYC).", "PBEsol+U single point with band energies (13 atoms, 256 k-points, bands at 69 k-points, spin-polarised): 23 s on 16 vCPUs (AMD EPYC).", "PBEsol+U single point with band energies (13 atoms, 256 k-points, bands at 23 k-points, spin-polarised): 62 s on 4 vCPUs (AMD EPYC).", "PBEsol+U DFPT Γ-point phonons, permittivity and Born charges with their ground state (13 atoms, 64 k-points, spin-polarised): 2.2 min on 16 vCPUs (AMD EPYC).", "Together these used 52 vCPU-minutes."]}}